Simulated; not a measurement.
{"formula": "GdOsIrSi2", "space_group": "I-4m2", "property": "magnetic ground state among collinear orders", "method": {"name": "r²SCAN", "program": "dft", "known_error": "On compounds whose moments are Gd's in our tests, it told rightly whether a magnet has a net moment or is an antiferromagnet in 74 of 88, and gave a net moment to 14 of the 68 antiferromagnets. Its competing phases and elements may have used any of our builds. Put on one zero, their energies agreed within 0.13 meV per atom in nine of ten, but about one magnetic run in fifty ended in another state."}, "notes": ["The moments are spins alone, and a site's is that within a sphere whose radius is about 0.4 of its atom's shortest bond.", "The values with spin–orbit coupling rest on a further run, with no atom moved and the spins started along c. All the others leave it out.", "r²SCAN can choose the wrong magnetic order in a metal."], "caution": "Some of these results are doubtful; see the notes after them.", "values": {"magnetic_order": "antiferromagnetic", "kind_of_order_is_decided_in_this_method": true, "net_moment_μB_per_formula_unit": 0.0, "site_moments_μB": {"Gd": [7.07, -7.07]}, "with_spin_orbit": {"sizes_of_spin_moments_μB": {"Gd": 7.05}}, "without_it_on_the_same_k_points": {"sizes_of_spin_moments_μB": {"Gd": 7.07}}, "list_of_orders": [{"order": "the ground state's order (spins opposed in half of the Gd–Gd pairs at 4.14 Å and half at 5.70 Å)", "energy_meV_per_magnetic_atom": -7.3}, {"order": "spins opposed in all of the Gd–Gd pairs at 4.14 Å and half at 5.70 Å", "energy_meV_per_magnetic_atom": -5.9}, {"order": "spins opposed in none of the Gd–Gd pairs at 4.14 Å and all at 5.70 Å", "energy_meV_per_magnetic_atom": -4.8}, {"order": "parallel spins", "energy_meV_per_magnetic_atom": 0}]}, "structure": {"cell": {"a": 4.136, "c": 9.777}, "sites": [["Gd", "2a", 0, 0, 0], ["Os", "2c", 0, 0.5, 0.25], ["Ir", "2d", 0, 0.5, 0.75], ["Si", "4e", 0, 0, 0.3723]], "relaxed_in": "r²SCAN", "starting_structure": "a calculated one from the Open Quantum Materials Database"}, "ground_state": {"method": "r²SCAN", "program": "dft", "energy_above_hull_meV_per_atom": 0}, "notes_on_the_results": {"notes": ["By their coarse meshes of k-points, the list's energies can be several meV off.", "Spins are opposed in half of the Gd–Gd pairs at 4.14 Å and in half at 5.70 Å. The spins form alternating (101) layers, 3.8 Å apart.", "This is the lowest state found from four collinear starts. The list's distances and energies, per Gd, are from rougher runs with fewer k-points, on the structure relaxed from parallel spins. With the full k-points, and relaxed only where that promised a gain, this state lies 6.7 meV per Gd below parallel spins. Relaxing this order promised next to no gain, so its structure is the one to which the parallel start relaxed."]}}